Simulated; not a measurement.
{"series": "Guests put into the same voids of amorphous Ti₄₂Si₈N₅₀, in which only the guest changes", "guest": "Ga", "host": "amorphous Ti₄₂Si₈N₅₀", "what": "One extra Ga atom, put in turn into each cell's roomiest void and the roomiest that lies 4.5 Å or more from that, and the lowest way that was found out of the place in which it comes to rest. That can be the site of a host atom, which it has pushed away. These are single hops, often uphill or with neighbours moving too, and not a path across the film.", "method": "Plane-wave PAW DFT in our DFT code, in neutral cells at the host's own lattice, with a Gaussian smearing of 0.1 eV and no vibrational terms. r²SCAN relaxed the atoms to about 0.025 eV/Å, and ran climbing-image elastic bands to 0.06, at the one k-point (¼, ¼, ¼) and without the program's default test that a top has only one unstable direction. Its energies are single points with a search for lower electronic states, on a shifted 2×2×2 mesh, with a smooth cutoff centred on 510 eV, and are extrapolated to no smearing. PBEsol and RPBE have the same structures, scaled to the host's volume in that functional, with no relaxation or search of their own, so a very low barrier can come out negative. They start from r²SCAN's state, or for a foreign guest from V to Ni afresh, with a moment on it.", "search": "The learned potential PET-MAD-S 1.6 let the guest fall, up to six times, to any lower state that it found within 2 Å or behind a barrier under 0.3 eV. It then pulled it in up to 16 directions until it rested in a well 2 Å or more away, and relaxed up to six of those paths. r²SCAN ran up to four of the lowest. From r²SCAN's start, another learned potential then made bands to up to 32 points around the guest, and r²SCAN ran up to three of the lowest. Where r²SCAN met a lower start, both searches proposed again from there, for up to six rounds in all. r²SCAN's lowest band from the last start that moves the guest 1.8 Å or more is given, with any that ends in a well preferred. In 3 of the voids a like guest's result pointed to a much lower path or site, so its path, or its whole structure with this guest in its place, was tried too, with more rounds from any lower start. ", "definitions": "The solution energy is the cell's with the guest, less the host's and that of an atom of the guest's element. Where the host relaxed to a lower state once the guest was taken out, that state is the reference (host_settled_by_eV). The barrier is the path's top over its start, and the top over the element is the sum of those two. Any settling of the glass along the path counts in its top and end. An element's reference is its crystal, relaxed in each functional: orthorhombic (α) Ga. A rate is (kT/h) exp(−barrier/kT), with that prefactor assumed, for a guest that is already at the start. It ignores the hop back, and so is no rate of diffusion. Neighbours lie within 0.45 Å of the sum of the two covalent radii. Charges and volumes are Bader's, and are null where the program warned of unstable basins at or beside the guest, and for Be, whose charges proved erratic. Moments are Hirshfeld's, and in a host that is otherwise no magnet a small one on the cell alone may be an artefact. atoms_near lists those within 3.6 Å of the guest, by their x, y and z from it in Å. band is at the one k-point, and gives each image's distance of the guest from its start in Å, and its energy in eV. Of the other bands, an unfinished one was usually stopped as too high, so its top is no saddle, and one to no well ends under 0.05 eV below its top. band's_warnings are the program's own codes. estimated_change_at_a_relaxed_volume_eV comes from the pressures and the bulk modulus, and isn't included in any value.", "lab_check": "This missed its check. It rests on three loose measurements of Cu's activation energy, with a mark of 25% on average. The last probably includes the energy of solution, and our mean top over the element is 58% under it. We found no value that we could use for amorphous Ta–N, Ta–Si–N, Ti–Si–N, W–N or a carbide. In 32 scored cases in metallic glasses the same barrier was on average 53% off, and too low in all. So these single hops' barriers and rates shouldn't be taken for those of long-range diffusion. No solution energy was checked.", "known_errors": "Sites differ, so in nitrides and carbides a case's mean solution energy has a standard error of about 0.24 eV (34% of its typical size), and its mean barrier one of 0.23 eV (18%). In other hosts those are 0.16 eV (26%) and 0.18 eV (16%). A missed path leaves a barrier too high, and a missed site leaves a solution energy too high and usually its barrier too low. A settling of the glass that no run exposed counts as binding, and leaves a solution energy too low. The later rounds of the search lowered the first round's top by over 0.1 eV in 161 of 791 voids. In 5% of hops the motion across the top is chiefly the host's, so the barrier of the guest's own step may differ. In 15 cases, a search twice as hard from another seed moved 90 solution energies by a mean of 0.24 eV (31% of their mean size): 22 down and 14 up by over 0.1 eV, and at worst by 2.0. It moved 88 barriers by a mean of 0.29 eV (22% of their mean size): 22 down and 24 up by over 0.1 eV, and at worst by 2.5. It moved those 15 cases' mean barriers by a mean of 0.16 eV (12% of their mean size). Going from the one k-point to the mesh moved 1309 barriers of voids and vacancies by a mean of 0.05 eV (5% of their mean size), and a 3×3×3 mesh then moved 16 voids' barriers by a mean of 0.02 eV (1% of their mean size). VASP's r²SCAN, on the same structures, differed from 23 barriers by a mean of 0.005 eV (0.5% of their mean size). The test of a top's order left 13 voids' barriers unchanged, 12 of them in metallic glasses. Three more, in trial cells of nitrides, gave no comparison, as the repeat found a lower start. No larger cell was tried.", "the_host": {"cells": "3 periodic cells with no surface, chosen from four or five for a low energy and no strong Bragg peak, though so small a cell can be partly ordered or demixed. Learned potentials quenched them from the melt (NEP89, under 1 GPa, at about 100 and 400 K/ps; PET-MAD-S 1.6 at about 200 K/ps), with springs to keep hot anions from pairing. The learned PET-MAD-S 1.6 annealed each briefly and kept whichever of 560 or more local disturbances, swaps of unlike atoms among them, lowered it, and r²SCAN relaxed it to about zero stress. Such a glass can still settle further, and a deposited film can be more porous, less pure or crystalline.", "atoms_in_a_cell": {"N": 60, "Si": 10, "Ti": 50}, "in_r²SCAN_without_spin": {"density_g_cm3": 4.37, "one_cell's_rough_bulk_modulus_GPa": 180, "states_at_the_Fermi_level_per_eV_and_atom": 0.34, "mean_Bader_charges_e": {"N": -1.82, "Si": 1.97, "Ti": 1.79}}}, "over_the_voids": {"solution_energy_eV": {"count": 6, "mean": {"r²SCAN": 0.48, "PBEsol": 0.1, "RPBE": 0.63}, "r²SCAN's_range": [-0.8, 1.83], "r²SCAN's_standard_error": 0.36, "methods'_agreement_beyond_0.05_eV": {"on_each_member's_sign": {"agree": 4, "disagree": 1, "too_close_to_tell": 1}, "on_each_pair's_order": {"agree": 15, "disagree": 0}}}, "barrier_eV": {"count": 6, "mean": {"r²SCAN": 1.57, "PBEsol": 1.43, "RPBE": 1.45}, "r²SCAN's_range": [0.89], "r²SCAN's_standard_error": 0.25, "methods'_agreement_beyond_0.05_eV": {"on_each_member's_sign": {"agree": 6, "disagree": 0}, "on_each_pair's_order": {"agree": 13, "disagree": 2}}}, "top_over_the_element_eV": {"count": 6, "mean": {"r²SCAN": 2.05, "PBEsol": 1.53, "RPBE": 2.08}, "r²SCAN's_range": [1.12], "r²SCAN's_standard_error": 0.36, "methods'_agreement_beyond_0.05_eV": {"on_each_member's_sign": {"agree": 6, "disagree": 0}, "on_each_pair's_order": {"agree": 13, "disagree": 2}}}}, "voids": [{"cell": 1, "solution_energy_eV": {"r²SCAN": 1.83, "PBEsol": 1.37, "RPBE": 1.77}, "barrier_eV": {"r²SCAN": 0.89, "PBEsol": 0.87, "RPBE": 0.87}, "top_over_the_element_eV": {"r²SCAN": 2.71, "PBEsol": 2.24, "RPBE": 2.64}, "end_over_start_eV": {"r²SCAN": 0.25, "PBEsol": 0.23, "RPBE": 0.3}, "log10_of_the_hop's_rate_per_s": {"100 °C": {"r²SCAN": 0.9, "PBEsol": 1.2, "RPBE": 1.2, "spread": 0.3}, "400 °C": {"r²SCAN": 6.5, "PBEsol": 6.7, "RPBE": 6.7, "spread": 0.2}}, "in_r²SCAN": {"start's_distance_from_the_void_Å": 0.7, "at_the_start": {"neighbours": {"N": {"count": 2, "shortest_Å": 2.0, "mean_Å": 2.08}, "Ti": {"count": 4, "shortest_Å": 2.62, "mean_Å": 2.89}}, "charge_e": 0.69, "volume_Å³": 14.9, "moment_μB": 0.0}, "host_atoms_displaced_over_1_Å_at_the_start": {}, "rise_in_the_cell's_pressure_on_insertion_GPa": 1.36, "estimated_change_at_a_relaxed_volume_eV": {"solution_energy": -0.04, "barrier": -0.01}, "at_the_top": {"neighbours": {"N": {"count": 2, "shortest_Å": 1.86, "mean_Å": 1.96}, "Si": {"count": 1, "shortest_Å": 2.53, "mean_Å": 2.53}, "Ti": {"count": 5, "shortest_Å": 2.61, "mean_Å": 2.86}}, "charge_e": 0.72, "volume_Å³": 15.0, "moment_μB": 0.0, "atoms_near": "N -0.79 1.48 0.81; N 2.02 0.39 0.00; N -1.96 -1.15 -0.92; Si 2.05 -1.07 -1.04; N 0.83 -2.34 -0.68; Ti -0.45 -1.22 -2.27; Ti -2.49 1.09 -0.27; Ti 1.00 2.52 0.71; Ti -0.74 -2.77 0.65; N -1.38 -1.72 2.15; Ti -1.76 0.50 2.64; N 1.80 -0.86 -2.70; Si 3.00 0.63 1.48; N -0.46 0.33 -3.49"}, "moving_most_across_the_top": "the guest", "at_the_end": {"neighbours": {"N": {"count": 2, "shortest_Å": 2.09, "mean_Å": 2.12}, "Ti": {"count": 6, "shortest_Å": 2.52, "mean_Å": 2.71}}, "charge_e": 0.04, "volume_Å³": 16.5, "moment_μB": 0.0, "cell's_moment_μB": 0.1}, "jump_Å": 3.45, "neighbours_left_behind": 4, "other_atoms_that_moved_over_1_Å": [], "band": [[0.0, 0.0], [0.3, 0.21], [1.2, 0.9], [1.9, 0.74], [2.4, 0.62], [3.1, 0.45], [3.5, 0.22]], "other_bands'_tops_eV": ["0.90", "0.90", "1.67 (unfinished)"], "moved_with_spin": false, "rise_in_the_cell's_pressure_from_start_to_top_GPa": 0.2}}, {"cell": 1, "solution_energy_eV": {"r²SCAN": 0.92, "PBEsol": 0.48, "RPBE": 1.05}, "end_over_start_eV": {"PBEsol": 2.03, "RPBE": 1.81}, "log10_of_the_hop's_rate_per_s": {"100 °C": {"r²SCAN": -20.9, "PBEsol": -22.1, "RPBE": -18.4, "spread": 3.7}, "400 °C": {"r²SCAN": -5.6, "PBEsol": -6.3, "RPBE": -4.2, "spread": 2.1}}, "in_r²SCAN": {"start's_distance_from_the_void_Å": 0.4, "at_the_start": {"neighbours": {"N": {"count": 3, "shortest_Å": 2.08, "mean_Å": 2.12}, "Ti": {"count": 5, "shortest_Å": 2.62, "mean_Å": 2.91}}, "charge_e": 0.85, "volume_Å³": 13.4, "moment_μB": 0.0, "atoms_near": "N 0.24 -2.02 -0.43; N 1.15 1.02 -1.41; N -1.73 0.13 -1.33; N -0.35 2.55 0.42; Ti -1.04 1.33 2.01; N 1.15 1.07 2.12; Ti -1.33 -1.73 -1.70; Ti -0.33 0.82 -2.83; Si 2.69 0.32 -1.21; Ti -2.01 2.15 -0.64; Ti -0.82 -2.88 1.07; Ti -3.25 -0.39 0.23; N 2.78 -1.41 -1.09; N 1.00 -2.16 2.29; N -2.43 -2.24 0.03; Ti 2.09 -2.51 0.55; N -2.85 1.33 1.09; N 0.06 -1.25 -3.28; Ti 0.65 3.27 -1.17; Ti 1.22 -0.60 3.31; Si 2.89 1.04 1.84; Ti 1.23 3.01 1.53"}, "host_atoms_displaced_over_1_Å_at_the_start": {}, "rise_in_the_cell's_pressure_on_insertion_GPa": 0.46, "estimated_change_at_a_relaxed_volume_eV": {"solution_energy": 0.0, "barrier": -0.05}, "at_the_top": {"neighbours": {"N": {"count": 3, "shortest_Å": 1.83, "mean_Å": 1.94}, "Si": {"count": 1, "shortest_Å": 2.71, "mean_Å": 2.71}, "Ti": {"count": 4, "shortest_Å": 2.54, "mean_Å": 2.99}}, "charge_e": 1.52, "volume_Å³": 11.1, "moment_μB": 0.0, "cell's_moment_μB": 0.5}, "moving_most_across_the_top": "the guest", "at_the_end": {"neighbours": {"N": {"count": 3, "shortest_Å": 1.85, "mean_Å": 1.92}, "Ti": {"count": 4, "shortest_Å": 2.75, "mean_Å": 2.98}}, "charge_e": 1.59, "volume_Å³": 10.3, "moment_μB": 0.0, "cell's_moment_μB": 0.2}, "jump_Å": 2.3, "neighbours_left_behind": 3, "other_atoms_that_moved_over_1_Å": ["Ti 2.8"], "band": [[0.0, 0.0], [0.1, 1.71], [0.2, 2.07], [0.1, 1.84], [0.0, 0.05], [0.2, 1.61], [0.3, 2.16], [0.2, 2.29], [0.3, 2.19], [1.2, 2.47], [2.3, 1.87]], "other_bands'_tops_eV": ["2.68", "2.68", "2.71", "2.78", "2.95 (unfinished)", "3.23 (unfinished)", "3.38 (unfinished)"], "moved_with_spin": false, "rise_in_the_cell's_pressure_from_start_to_top_GPa": 1.04}}, {"cell": 2, "solution_energy_eV": {"r²SCAN": -0.8, "PBEsol": -1.01, "RPBE": -0.56}, "barrier_eV": {"r²SCAN": 2.05, "PBEsol": 1.63, "RPBE": 1.66}, "top_over_the_element_eV": {"r²SCAN": 1.25, "PBEsol": 0.62, "RPBE": 1.1}, "end_over_start_eV": {"PBEsol": 1.63, "RPBE": 1.61}, "log10_of_the_hop's_rate_per_s": {"100 °C": {"r²SCAN": -14.8, "PBEsol": -9.1, "RPBE": -9.6, "spread": 5.7}, "400 °C": {"r²SCAN": -2.2, "PBEsol": 0.9, "RPBE": 0.7, "spread": 3.1}}, "host_settled_by_eV": {"r²SCAN": 0.22}, "in_r²SCAN": {"start's_distance_from_the_void_Å": 1.0, "at_the_start": {"neighbours": {"N": {"count": 2, "shortest_Å": 1.99, "mean_Å": 2.04}, "Si": {"count": 2, "shortest_Å": 2.36, "mean_Å": 2.49}, "Ti": {"count": 1, "shortest_Å": 2.55, "mean_Å": 2.55}}, "charge_e": 0.63, "volume_Å³": 15.4, "moment_μB": 0.0}, "host_atoms_displaced_over_1_Å_at_the_start": {"Ti": 1}, "rise_in_the_cell's_pressure_on_insertion_GPa": 0.78, "estimated_change_at_a_relaxed_volume_eV": {"solution_energy": -0.02, "barrier": -0.01}, "at_the_top": {"neighbours": {"Si": {"count": 2, "shortest_Å": 2.43, "mean_Å": 2.54}, "Ti": {"count": 3, "shortest_Å": 2.69, "mean_Å": 2.93}}, "charge_e": 0.04, "volume_Å³": 22.2, "moment_μB": 0.0, "atoms_near": "Si -1.22 0.63 2.00; N 1.01 -1.03 -2.04; Si -1.20 1.95 -1.33; Ti 1.31 -2.33 -0.34; Ti -0.95 -1.62 -2.20; N 0.03 2.89 -0.45; N -0.84 -2.82 -0.56; Si -1.16 -1.59 2.43; Ti -3.08 0.34 -0.81; Si 0.71 1.95 2.47; Ti 0.71 0.50 -3.26"}, "moving_most_across_the_top": "the guest", "at_the_end": {"neighbours": {"Si": {"count": 1, "shortest_Å": 2.35, "mean_Å": 2.35}, "Ti": {"count": 3, "shortest_Å": 2.68, "mean_Å": 2.75}}, "charge_e": null, "moment_μB": 0.0}, "jump_Å": 2.91, "neighbours_left_behind": 3, "other_atoms_that_moved_over_1_Å": ["Si 1.9", "Si 1.5"], "band": [[0.0, 0.0], [0.1, 0.42], [0.1, 0.57], [0.5, 0.52], [0.9, 0.66], [0.6, 0.6], [0.8, 0.88], [1.1, 1.61], [1.8, 1.8], [2.4, 1.98], [2.9, 1.92]], "other_bands'_tops_eV": ["2.25", "2.75 (unfinished)"], "moved_with_spin": false, "rise_in_the_cell's_pressure_from_start_to_top_GPa": 0.28}}, {"cell": 2, "took_the_site_of_a_host_atom": "Ti", "doubts": ["Some of these results are doubtful; see the notes after them."], "solution_energy_eV": {"r²SCAN": 0.13, "PBEsol": -0.26, "RPBE": 0.33}, "barrier_eV": {"r²SCAN": 0.99, "PBEsol": 0.75, "RPBE": 0.95}, "top_over_the_element_eV": {"r²SCAN": 1.12, "PBEsol": 0.5, "RPBE": 1.27}, "end_over_start_eV": {"r²SCAN": 0.08, "PBEsol": 0.08, "RPBE": 0.07}, "log10_of_the_hop's_rate_per_s": {"100 °C": {"r²SCAN": -0.5, "PBEsol": 2.7, "RPBE": 0.1, "spread": 3.2}, "400 °C": {"r²SCAN": 5.7, "PBEsol": 7.5, "RPBE": 6.1, "spread": 1.8}}, "host_settled_by_eV": {"r²SCAN": 1.58}, "in_r²SCAN": {"start's_distance_from_the_void_Å": 3.6, "at_the_start": {"neighbours": {"N": {"count": 1, "shortest_Å": 1.99, "mean_Å": 1.99}, "Si": {"count": 1, "shortest_Å": 2.5, "mean_Å": 2.5}, "Ti": {"count": 5, "shortest_Å": 2.64, "mean_Å": 2.86}}, "charge_e": 0.21, "volume_Å³": 17.7, "moment_μB": 0.0, "atoms_near": "N 0.63 -0.54 1.81; Si -2.48 -0.14 -0.27; Ti 1.40 1.30 1.83; Ti 1.50 -0.43 -2.23; N 1.58 -2.01 -1.01; N 0.29 2.68 0.93; Ti -0.41 -2.42 -1.53; Ti 1.01 2.60 -1.09; N -1.10 2.42 -1.41; N -0.73 -2.89 0.40; Ti -0.85 1.04 -2.76; N 1.08 1.36 -2.63; N -0.24 -1.03 -3.04; Ti -0.57 -2.36 2.26; Si -2.91 -0.08 2.01"}, "host_atoms_displaced_over_1_Å_at_the_start": {"N": 3, "Si": 1, "Ti": 2}, "rise_in_the_cell's_pressure_on_insertion_GPa": 0.35, "estimated_change_at_a_relaxed_volume_eV": {"solution_energy": 0.01, "barrier": 0.0}, "at_the_top": {"neighbours": {"N": {"count": 2, "shortest_Å": 1.97, "mean_Å": 2.06}, "Si": {"count": 1, "shortest_Å": 2.49, "mean_Å": 2.49}, "Ti": {"count": 4, "shortest_Å": 2.61, "mean_Å": 2.89}}, "charge_e": 0.51, "volume_Å³": 16.6, "moment_μB": 0.0, "atoms_near": "N 1.12 -0.01 1.62; N -0.27 -2.12 0.23; Si -1.55 1.92 -0.29; Ti 0.01 -1.92 -1.76; N 2.05 -1.52 -1.24; Ti -0.09 -1.85 2.15; Ti 1.80 1.82 1.57; Ti 1.96 0.03 -2.44; Si -2.42 0.54 1.93; N -1.33 -0.43 2.82; N -0.75 2.78 -1.60; N 0.24 -0.55 -3.31; Ti -0.38 1.41 -3.06; Ti 1.79 -2.99 0.25; N 0.81 3.34 0.68; Si -2.52 -1.61 -1.99"}, "moving_most_across_the_top": "the guest", "at_the_end": {"neighbours": {"N": {"count": 1, "shortest_Å": 2.08, "mean_Å": 2.08}, "Si": {"count": 3, "shortest_Å": 2.39, "mean_Å": 2.41}, "Ti": {"count": 2, "shortest_Å": 2.71, "mean_Å": 2.84}}, "charge_e": 0.27, "volume_Å³": 17.2, "moment_μB": 0.0}, "jump_Å": 2.21, "neighbours_left_behind": 5, "other_atoms_that_moved_over_1_Å": ["Si 1.7"], "band": [[0.0, 0.0], [0.4, 0.41], [0.5, 0.82], [0.2, 0.99], [0.2, 0.78], [0.2, 0.98], [0.7, 1.03], [1.0, 0.95], [1.6, 0.59], [2.2, 0.16]], "other_bands'_tops_eV": ["1.63", "0.97 (to no well)", "1.46 (unfinished)", "1.61 (unfinished)", "4.25 (unfinished)"], "moved_with_spin": false, "rise_in_the_cell's_pressure_from_start_to_top_GPa": 0.18}, "notes_on_the_results": {"doubts": ["The host settled by 1.6 eV around this guest, so its cell is no longer quite the one that other guests met."]}}, {"cell": 3, "doubts": ["Some of these results are doubtful; see the notes after them."], "solution_energy_eV": {"r²SCAN": 0.21, "PBEsol": -0.04, "RPBE": 0.5}, "barrier_eV": {"r²SCAN": 1.6, "PBEsol": 1.51, "RPBE": 1.41}, "top_over_the_element_eV": {"r²SCAN": 1.81, "PBEsol": 1.48, "RPBE": 1.91}, "end_over_start_eV": {"r²SCAN": 1.14, "PBEsol": 0.93, "RPBE": 0.99}, "log10_of_the_hop's_rate_per_s": {"100 °C": {"r²SCAN": -8.7, "PBEsol": -7.6, "RPBE": -6.2, "spread": 2.5}, "400 °C": {"r²SCAN": 1.2, "PBEsol": 1.8, "RPBE": 2.6, "spread": 1.4}}, "in_r²SCAN": {"start's_distance_from_the_void_Å": 1.4, "at_the_start": {"neighbours": {"Ti": {"count": 7, "shortest_Å": 2.55, "mean_Å": 2.81}}, "charge_e": -0.92, "volume_Å³": 23.6, "moment_μB": 0.0}, "host_atoms_displaced_over_1_Å_at_the_start": {"N": 1}, "rise_in_the_cell's_pressure_on_insertion_GPa": 0.69, "estimated_change_at_a_relaxed_volume_eV": {"solution_energy": -0.01, "barrier": -0.03}, "at_the_top": {"neighbours": {"Ti": {"count": 7, "shortest_Å": 2.54, "mean_Å": 2.81}}, "charge_e": -0.96, "volume_Å³": 24.0, "moment_μB": 0.0, "cell's_moment_μB": 0.2}, "moving_most_across_the_top": "N, 5.4 Å from the guest", "at_the_end": {"neighbours": {"N": {"count": 1, "shortest_Å": 1.97, "mean_Å": 1.97}, "Ti": {"count": 7, "shortest_Å": 2.48, "mean_Å": 2.71}}, "charge_e": -0.78, "volume_Å³": 22.6, "moment_μB": 0.0}, "jump_Å": 3.04, "neighbours_left_behind": 6, "other_atoms_that_moved_over_1_Å": ["N 3.3"], "band": [[0.0, 0.0], [0.1, 0.81], [0.1, 1.02], [0.0, 1.11], [0.0, 1.65], [0.0, 1.39], [0.2, 1.18], [1.0, 1.32], [1.8, 1.4], [2.6, 1.3], [3.0, 1.14]], "other_bands'_tops_eV": ["3.78", "3.97 (unfinished)"], "proposed_paths_that_gave_no_band": 1, "moved_with_spin": false, "rise_in_the_cell's_pressure_from_start_to_top_GPa": 0.6}, "notes_on_the_results": {"doubts": ["The motion across the top is chiefly that of other atoms, so the barrier of the hopping atom's own step may differ."]}}, {"cell": 3, "solution_energy_eV": {"r²SCAN": 0.58, "PBEsol": 0.08, "RPBE": 0.69}, "barrier_eV": {"r²SCAN": 1.4, "PBEsol": 1.21, "RPBE": 1.49}, "top_over_the_element_eV": {"r²SCAN": 1.98, "PBEsol": 1.29, "RPBE": 2.18}, "end_over_start_eV": {"r²SCAN": 1.17, "PBEsol": 1.13, "RPBE": 1.27}, "log10_of_the_hop's_rate_per_s": {"100 °C": {"r²SCAN": -6.0, "PBEsol": -3.4, "RPBE": -7.2, "spread": 3.8}, "400 °C": {"r²SCAN": 2.7, "PBEsol": 4.1, "RPBE": 2.0, "spread": 2.1}}, "in_r²SCAN": {"start's_distance_from_the_void_Å": 0.8, "at_the_start": {"neighbours": {"N": {"count": 2, "shortest_Å": 2.08, "mean_Å": 2.17}, "Si": {"count": 1, "shortest_Å": 2.77, "mean_Å": 2.77}, "Ti": {"count": 5, "shortest_Å": 2.63, "mean_Å": 2.81}}, "charge_e": 0.16, "volume_Å³": 16.6, "moment_μB": 0.0, "atoms_near": "N 0.08 2.03 0.41; N 2.16 -0.34 0.63; Ti 1.73 -1.69 -1.02; Ti 2.12 1.56 0.22; Ti -2.62 -0.44 0.48; Si 1.09 0.35 -2.53; Ti -0.45 -2.54 1.18; Si -1.58 2.21 0.98; N 0.25 -1.37 2.68; N 0.34 -1.26 -2.83; N -2.61 -1.05 -1.38; N -2.16 0.90 2.09; N -2.65 1.77 -0.37; Ti -0.63 0.29 3.17; Ti -1.25 -2.27 -2.01; N 0.24 1.88 -2.69; N 1.47 -3.10 0.61; Ti 2.20 -1.72 2.10"}, "host_atoms_displaced_over_1_Å_at_the_start": {}, "rise_in_the_cell's_pressure_on_insertion_GPa": -0.1, "estimated_change_at_a_relaxed_volume_eV": {"solution_energy": 0.0, "barrier": -0.02}, "at_the_top": {"neighbours": {"N": {"count": 4, "shortest_Å": 1.94, "mean_Å": 2.1}, "Si": {"count": 1, "shortest_Å": 2.74, "mean_Å": 2.74}, "Ti": {"count": 6, "shortest_Å": 2.66, "mean_Å": 2.98}}, "charge_e": 1.29, "volume_Å³": 11.7, "moment_μB": 0.0}, "moving_most_across_the_top": "the guest", "at_the_end": {"neighbours": {"N": {"count": 4, "shortest_Å": 1.91, "mean_Å": 2.0}, "Si": {"count": 1, "shortest_Å": 2.62, "mean_Å": 2.62}, "Ti": {"count": 6, "shortest_Å": 2.75, "mean_Å": 3.03}}, "charge_e": 1.55, "volume_Å³": 9.8, "moment_μB": 0.0}, "jump_Å": 2.35, "neighbours_left_behind": 5, "other_atoms_that_moved_over_1_Å": ["Ti 1.8"], "band": [[0.0, 0.0], [0.0, 0.01], [0.1, 0.17], [0.1, 0.66], [0.1, 0.36], [0.3, 0.2], [0.7, 0.34], [1.2, 0.85], [1.7, 1.4], [2.1, 1.25], [2.4, 1.15]], "other_bands'_tops_eV": ["1.40", "1.76 (unfinished)", "2.66 (unfinished)"], "moved_with_spin": false, "rise_in_the_cell's_pressure_from_start_to_top_GPa": -0.97}}], "run_times": ["a search for paths on the learned potential PET-MAD-S 1.6 (121 atoms): 2,853 s on 16 vCPUs (Intel Xeon).", "r²SCAN relaxations and elastic bands in our DFT code, for a guest in a void, 17 runs (121 atoms): 17 to 75 s each on one H100.", "searches for saddles and their ends with a learned potential, and not DFT, 7 runs (121 atoms): 22 to 58 s each on one shared H100.", "searches for lower electronic states, and single points in r²SCAN, PBEsol and RPBE, in our DFT code, 9 runs (120 to 121 atoms): 31 to 131 s each on one H100.", "a search for paths on the learned potential PET-MAD-S 1.6, 2 runs (121 atoms): 1,715 to 2,062 s each on 4 vCPUs (AMD EPYC, Intel Xeon).", "r²SCAN relaxation of an element's crystal in our DFT code (4 atoms): 23 s on 8 vCPUs (AMD EPYC).", "PBEsol relaxation of an element's crystal in our DFT code (4 atoms): 18 s on 8 vCPUs (AMD EPYC).", "RPBE relaxation of an element's crystal in our DFT code (4 atoms): 18 s on 8 vCPUs (AMD EPYC).", "searches for lower electronic states, and single points in r²SCAN, PBEsol and RPBE, in our DFT code, 2 runs (120 atoms): 40 to 43 s each on one H200."]}